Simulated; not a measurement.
{"formula": "PuTiF6", "space_group": "P-1", "property": "magnetic ground state among collinear orders", "method": {"name": "r²SCAN+U (U = 1 eV on Pu and 1.4 eV on Ti)", "program": "dft", "known_error": "Our tests don't give its error for the magnetic order of a compound of Np or Pu, and it can choose the wrong order, or give one to a crystal that really has none."}, "notes": ["The moments are spins alone, and a site's is that within a sphere whose radius is about 0.4 of its atom's shortest bond.", "The values with spin–orbit coupling rest on a further run, with no atom moved and the spins started along c. All the others leave it out. A small change in an actinide's spin doesn't show that the coupling matters little.", "The moments on plutonium are the spins alone, without the orbital moment, which opposes the spin and is usually as large or larger. The real moments on plutonium, and their order, may be quite different, or they may vanish. With five 5f electrons plutonium's real moment is about 1 μB at most, and with six it is zero, so a larger spin here doesn't mean a larger real moment.", "In our tests on five chlorides and bromides, the gap in r²SCAN with a U was up to 1.5 eV too narrow. We have tested no fluoride, whose gap may be several eV too narrow."], "caution": "Some of these results are doubtful; see the notes after them.", "values": {"magnetic_order": "ferromagnetic", "kind_of_order_is_decided_in_this_method": false, "net_moment_μB_per_formula_unit": 6.0, "magnetisation_T": 0.54, "site_moments_μB": {"Pu": 4.4, "Ti": 0.72}, "with_spin_orbit": {"sizes_of_spin_moments_μB": {"Pu": 4.25, "Ti": 0.72}, "net_spin_moment_μB_per_formula_unit": 5.86}, "without_it_on_the_same_k_points": {"sizes_of_spin_moments_μB": {"Pu": 4.4, "Ti": 0.72}, "net_spin_moment_μB_per_formula_unit": 6.0}, "list_of_orders": [{"order": "spins opposed in 2/3 of the Pu–Ti pairs at 4.28 Å and 2/3 of the Pu–Pu pairs at 6.05 Å", "energy_meV_per_magnetic_atom": -1.9}, {"order": "spins opposed in 1/3 of the Pu–Ti pairs at 4.28 Å and 2/3 of the Pu–Pu pairs at 6.05 Å", "energy_meV_per_magnetic_atom": -1.3}, {"order": "spins opposed in half of the Pu–Ti pairs at 4.28 Å and 2/3 of the Pu–Pu pairs at 6.05 Å", "energy_meV_per_magnetic_atom": 0.0}, {"order": "parallel spins", "energy_meV_per_magnetic_atom": 0}, {"order": "Pu opposed to Ti (spins opposed in all of the Pu–Ti pairs at 4.28 Å and none of the Pu–Pu pairs at 6.05 Å)", "energy_meV_per_magnetic_atom": 0.3}]}, "structure": {"cell": {"a": 5.299, "b": 5.364, "c": 6.03, "alpha": 91, "beta": 116, "gamma": 119.04}, "sites": [["Pu", "1a", 0, 0, 0], ["Ti", "1g", 0, 0.5, 0.5], ["F", "2i", 0.1259, 0.2756, 0.7226], ["F", "2i", 0.1453, 0.4073, 0.2725], ["F", "2i", 0.4588, 0.8639, 0.738]], "relaxed_in": "r²SCAN+U (U = 1 eV on Pu and 1.4 eV on Ti)", "starting_structure": "a calculated one from the Alexandria database"}, "ground_state": {"method": "r²SCAN+U", "program": "dft", "energy_above_hull_meV_per_atom": 94}, "notes_on_the_results": {"notes": ["By their coarse meshes of k-points, the list's energies can be several meV off.", "The crystal's relaxation moved far from the starting structure.", "The crystal's relaxation began in space group Fm-3m with 8 atoms in the primitive cell, and didn't keep that symmetry.", "The magnetic order is undecided, since the lowest states are too close to rank with confidence. One of them has a net moment of 4.0 μB per formula unit, and the values are for another. The pairs that F bridges at over 140° are Pu–F–Ti at 4.03 Å (140°) and 4.07 Å (143°).", "This is the lowest state found from 13 collinear starts. The list's distances and energies, per Pu or Ti atom, are from rougher runs with fewer k-points, on the structure to which parallel spins first relaxed. With the two compared states relaxed and with the full k-points, the lowest of them no longer lies lower. In the rougher runs, an opposed order at 0.0 meV per Pu or Ti atom has a gap in r²SCAN+U that is 0.16 eV wider than parallel spins'. The list leaves out further states, from 0.0 up.", "The electrons with a U may settle in several states, and this is the lowest that a search found in this cell. The orbitals with a U have less symmetry than the starting structure, and the atoms were free to follow. An order of f orbitals can distort a crystal far more here than it really does."]}}